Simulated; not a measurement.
{"formula": "AgCuCdSiTe4", "space_group": "I-4", "property": "point defect", "of": {"defect": "Ag vacancy"}, "method": {"name": "r²SCAN+rVV10 supercell at one k-point, searched from several starting structures in PBEsol, corrected for its size, and set against HSE06's band edges", "program": "VASP 6.6.1, with our DFT code for the band edges and the permittivity, and pydefect 0.10.1 for the correction", "known_error": "This sort of defect wasn't checked systematically, but donors' levels deeper than 0.1 eV were 0.4 eV from measured ones on average, and anion vacancies' 0.6 eV; formation energies were 0.5 eV off for Schottky and Frenkel pairs, nearly all in halides, and a like calculation of neutral oxygen vacancies was 0.8 eV off."}, "notes": ["Charges from +1 to −1 were calculated, in a supercell of 48 atoms whose images lie 11.5 Å apart. There, at one mean-value k-point, away from Γ, VASP relaxed six defect structures with PBEsol, and then, with r²SCAN+rVV10, the best at each charge that the defect held. A relaxation stops, often at its first step in the second functional, once it is predicted to gain under 4 meV more in the first or 8 meV in the second, and that gain is counted. One that runs out of steps may have up to 50 meV left. The size correction (after Kumagai and Oba) uses a static permittivity of 11.9 to 12.7 by axis.", "The remaining notes are on the crystal's structure and ground state.", "r²SCAN+rVV10 puts Cu's and Ag's filled d levels too high, so such a compound's gap is typically 0.6 to 1.1 eV too narrow, and can close.", "With spin–orbit coupling a gap in r²SCAN+rVV10 is usually too narrow, so it needn't be nearer the real one than the gap without."], "structure": {"cell": {"a": 6.231, "c": 12.021}, "sites": [["Ag", "2a", 0, 0, 0], ["Cu", "2b", 0, 0, 0.5], ["Cd", "2c", 0, 0.5, 0.25], ["Si", "2d", 0, 0.5, 0.75], ["Te", "8g", 0.2151, 0.2581, 0.6214]], "relaxed_in": "r²SCAN+rVV10", "starting_structure": "a calculated one from the Open Quantum Materials Database"}, "values": {"host_band_gap_eV": 1.16, "stable_charges": [0, -1], "transition_levels": [{"charges": "0/-1", "above_valence_band_eV": 0.04, "below_conduction_band_eV": 1.13, "kind": "shallow acceptor"}], "formation_energy_with_fermi_level_at_valence_band_top_eV": {"0": 0.48, "-1": 0.51}, "formation_energy_with_fermi_level_in_mid_gap_eV": -0.07, "growth_for_these_energies": {"favours_the_defect": "most", "chemical_potentials_from_elements_at_0_K_eV": {"Ag": -0.12}, "in_equilibrium_with": ["the phases into which the crystal would decompose, in its place", "solid CdTe from the Materials Project", "solid SiTe₂ (structure by analogy)", "solid Ag₈SiTe₆ from Alexandria", "solid Cu₃SiTe₄ from Alexandria"]}}, "ground_state": {"method": "r²SCAN+rVV10", "program": "our DFT code", "energy_above_hull_meV_per_atom": 12, "magnetic_order": "none"}, "notes_on_the_results": {"notes": ["Aligned by the mean electrostatic potential, HSE06's valence-band top lies 0.37 eV below r²SCAN+rVV10's, and its conduction-band bottom 0.15 eV above r²SCAN+rVV10's, whose gap is 0.64 eV with the supercell's settings. These values leave out spin–orbit coupling, which narrows the ground state's gap by 0.18 eV. Unless it is said below, a deep level stays put while those edges move, so its depth changes by that edge's shift.", "The level (0/−1) is shallow: no deeper state of its hole was found by a search that began in PBEsol, and a hydrogen-like model with a calculated band mass of 0.41 free-electron masses binds it by roughly 0.037 eV.", "At a charge of −1, its 4 nearest Te (at first 2.75 Å away) move about 0.25 Å inwards.", "These energies put the crystal 12 meV per atom above its competing phases of other formulas, which is within the functional's error, so it is taken as level with them, which narrows the chemical potentials' range or fixes them.", "With the Fermi level less than 0.65 eV below the conduction-band bottom its energy is below zero, so it would form until it had pushed the Fermi level back."]}, "run_times": {"this_property": ["Our DFT code, r²SCAN single point, 2 runs (8 atoms): 13 s (36 k-points) and 16 s (200 k-points) on 4 vCPUs.", "Our DFT code, r²SCAN single point with band energies, 3 runs (8 atoms): from 21 s (5×5×5 k-mesh, bands at 3 k-points) to 62 s (5×5×5 k-mesh, bands at 87 k-points) on 4 vCPUs (Intel Xeon), summing to 1.8 min.", "Our DFT code, HSE06 single point with band energies (8 atoms, 75 k-points, bands at 1 k-point): 65 s on 16 vCPUs (AMD EPYC).", "Our DFT code, HSE06 single point (8 atoms, 75 k-points): 52 s on 16 vCPUs (AMD EPYC).", "Our DFT code, r²SCAN DFPT Γ-point phonons, permittivity and Born charges with their ground state (8 atoms, 200 k-points, further k-points of its own for the field's response): 1.9 min on 16 vCPUs (AMD EPYC).", "pydefect, finite-size charge corrections, 5 runs: 2 to 3 s each on 4 vCPUs (AMD EPYC), summing to 14 s.", "Its runs, timed or not, include those on the perfect crystal, and any on an element, but not those behind its hull of competing phases."]}}